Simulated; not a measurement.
{"formula": "ZrTiZnIn", "space_group": "P4mm", "property": "optical response and colour of a metal", "method": {"name": "r²SCAN", "program": "dft", "known_error": "In our tests on 21 metals, its reflectance near 633 nm missed the measured one by 4 percentage points in the median, but by 19 to 28 in copper, TiN and AuAl₂, and in an earlier test by 38 in VN."}, "notes": ["The spectrum is that of independent particles, without local fields or spin–orbit coupling. The free electrons' damping isn't calculated, but taken as 0.1 eV. The transitions between bands are smeared by 0.1 eV, and their lifetimes, which would smooth peaks and dips, are left out.", "A reflectance is a flat surface's at normal incidence, and the colour is that of its mirror reflection in daylight. They and ε are means over polarisations. The film is free-standing and has that mean ε, and the sunlight is AM1.5G. The sphere is far smaller than the wavelength, and a value for a range is a mean over photon energy.", "These are the figures of the magnetic order that is given, and can change much with that order. The plasma energy and colour can be far off if the moments are false.", "The lowest plasmon is taken as the first energy at which ε₁ rises through zero with an ε₂ under 2, or under 5 if that zero is sharp. The strongest peak of energy loss can lie far higher. Over 8 eV ε₁ often grazes zero, so the plasmon can be many eV wide, and another zero could have counted. Its energy hasn't been tested against measurement.", "The remaining notes are on the crystal's structure and ground state.", "r²SCAN can give a metal moments that are too large, or that the real one lacks, and can choose the wrong order."], "caution": "The crystal's structure or ground state is in some doubt; see the notes after the results.", "structure": {"cell": {"a": 3.011, "c": 8.284}, "sites": [["Zr", "1a", 0, 0, 0], ["Ti", "1a", 0, 0, 0.4531], ["Zn", "1b", 0.5, 0.5, 0.2365], ["In", "1b", 0.5, 0.5, 0.715]], "relaxed_in": "r²SCAN", "starting_structure": "a calculated one from the Alexandria database"}, "values": {"unscreened_plasma_energy_of_free_electrons_eV": 3.69, "least_unscreened_plasma_energy_over_polarisations_eV": 2.51, "polarisation_of_plasmon_and_onset": "across c", "lowest_plasmon_eV": 14.39, "interband_onset_eV": null, "reflectance_percent": {"450 nm": 44, "550 nm": 48, "633 nm": 50, "650 nm": 51}, "permittivity_at_633_nm": {"ε1": 0.62, "ε2": 17}, "interband_ε2": {"0.5 eV": 50, "0.75 eV": 43, "1 eV": 34, "1.25 eV": 26, "1.5 eV": 21, "2 eV": 16, "3 eV": 13, "5 eV": 13}, "colour_CIELAB": {"L*": 75, "a*": -1, "b*": 4, "C*": 4}, "sunlight_absorbed_by_an_opaque_piece_percent": 45, "daylight_through_a_10_nm_film_percent": 28, "width_of_hyperbolic_range_eV": 0.0, "absorption_of_a_small_sphere_in_water_um2_per_um3": {"400 to 700 nm": 16, "700 to 1350 nm": 5.9}, "mean_interband_ε2_from_800_to_2500_nm": 34}, "ground_state": {"method": "r²SCAN", "program": "dft", "energy_above_hull_meV_per_atom": 57, "magnetic_order": "ferromagnetic", "kind_of_order_is_decided_in_this_method": false}, "notes_on_the_results": {"notes": ["The free electrons' plasma energy is 3.69 eV (4.2 across c and 2.5 along c). The plasmon is given for light polarised across c, where the crystal conducts best. That polarisation's ε₁ first rises through zero at 1.53 eV, but with an ε₂ of 20 that is too damped to count as a plasmon. The lowest zero that is sharp, or has little loss, is the plasmon at 14.39 eV.", "Up to 8 eV, the mean ε₂ of the transitions between bands has a local peak of 13 at 4.9 eV. For light polarised across c, the ε₂ of the transitions between bands is already over 1 at 0.3 eV, the lowest energy that is looked at, so no onset is given. A clear window, in which it stays under 1 just above the plasmon, is looked for only where the plasmon lies under 5 eV.", "The absorption of a small sphere of it in water has no strong, clear peak between 0.5 and 5 eV, but rises to 43 μm² per μm³ by 5 eV. The sphere's plasmon needs ε₁ near −3.5 and a small ε₂.", "From 5.08 eV to 5.91 eV, ε₁ is negative for one polarisation and positive for another, and that is the widest of several such stretches. But to count as hyperbolic it has to be larger in size than ε₂ in both, and no such range is 0.05 eV wide. Within that stretch it comes nearest at 5.60 eV, where ε is −5.0 + 9.1i across c and 2.6 + 8.5i along c.", "The remaining notes are on the crystal's structure and ground state.", "The magnetic order is undecided, since the lowest states are too close to rank with confidence."]}, "run_times": {"this_property": ["r²SCAN single point with independent-particle optics (4 atoms, 3,072 k-points, 1,536-point k-mesh for the optics, 59 bands, k·p interpolation between the k-points, spin-polarised): 2.9 min on 4 vCPUs (AMD EPYC)."]}}